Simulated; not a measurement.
{"formula": "C2H10Ga2Ge4N2O12", "space_group": "P-1", "property": "surface energy and band edges", "of": {"face": "(1 1 -2)", "termination": "H, with half a plane of H at 0.23 Å and O2NH at 0.63 Å beneath it as cut"}, "method": {"name": "r²SCAN+rVV10 on a slab", "program": "dft"}, "notes": ["The cut isn't flat, but goes round some atoms.", "The cut breaks 2.1 Ga–O (1.84 Å) and 2.1 Ge–O (1.77 Å) bonds per nm², besides 4.2 H···O (1.78 to 2.18 Å) hydrogen bonds, for the two new faces together.", "The slab is bare and stoichiometric. A learned potential (PET-OMat) chose its cut and starting positions, from which r²SCAN+rVV10 relaxed it, with its middle held.", "The remaining notes are on the crystal's structure and ground state.", "The gap in r²SCAN+rVV10 is typically 20 to 30% too narrow, by our tests."], "caution": "Some of these results are doubtful; see the notes after them.", "structure": {"cell": {"a": 7.129, "b": 7.523, "c": 7.448, "alpha": 114.32, "beta": 99.63, "gamma": 108.61}, "sites": [["N", "2i", 0.122, 0.034, 0.261], ["H", "2i", 0.0212, 0.0855, 0.332], ["H", "2i", 0.0686, 0.8733, 0.2157], ["H", "2i", 0.1674, 0.2352, 0.1291], ["H", "2i", 0.2188, 0.0057, 0.0057], ["H", "2i", 0.2758, 0.1198, 0.3693], ["Ga", "2i", 0.418, 0.1861, 0.7612], ["Ge", "2i", 0.2149, 0.5302, 0.8151], ["Ge", "2i", 0.2515, 0.6795, 0.469], ["C", "2i", 0.1127, 0.0632, 0.0759], ["O", "2i", 0.0532, 0.5237, 0.2184], ["O", "2i", 0.2124, 0.9031, 0.6218], ["O", "2i", 0.2574, 0.3288, 0.846], ["O", "2i", 0.2433, 0.5102, 0.577], ["O", "2i", 0.3742, 0.7823, 0.0332], ["O", "2i", 0.4939, 0.76, 0.4368]], "relaxed_in": "r²SCAN+rVV10", "starting_structure": "a calculated one from the Materials Project", "slab": {"atoms": 192, "thickness_A": 20.4, "surface_cell": {"a": 8.05, "b": 11.9, "gamma": 84.9}}}, "values": {"surface_energy_J_per_m2": null, "ionisation_energy_eV": null, "electron_affinity_eV": null}, "ground_state": {"method": "r²SCAN+rVV10", "program": "dft", "energy_above_hull_meV_per_atom": 56, "magnetic_order": "none"}, "notes_on_the_results": {"notes": ["More than 3.5 Å below the face, neighbouring atoms move 0.8 Å against each other as the slab relaxes, so it may no longer be a piece of this crystal. So its figures are unreliable, and none is given as a value."], "on_the_method": {"known_error": "None applies, since it gives no value."}}, "run_times": {"this_property": ["The learned potential PET-OMat, first guess at the structure, which DFT may not use (32 atoms): 16 s on 4 vCPUs (AMD EPYC).", "The learned potential PET-OMat, screening and relaxations of candidate slabs, 4 runs: from 6.8 min (at most 128 atoms, 1 face) to 28 min (at most 128 atoms, 14 faces) on 16 vCPUs (AMD EPYC), summing to 53 min.", "r²SCAN+rVV10 relaxation in a fixed cell, 6 runs (cell with vacuum): from 28 s (96 atoms, 4 k-points, 10 steps) to 95 s (192 atoms, 4 k-points, 10 steps) on 16 vCPUs (AMD EPYC), summing to 7.6 min.", "r²SCAN+rVV10 single point, 11 runs: from 5 s (32 atoms, 54 k-points) to 2.2 min (192 atoms, 6 k-points, cell with vacuum) on 16 vCPUs, summing to 5.7 min.", "r²SCAN+rVV10 single point with band energies, 4 runs: from 4 s (32 atoms, 3×3×3 k-mesh, bands at 1 k-point) to 4.8 min (192 atoms, 6 k-points, bands at 17 k-points, cell with vacuum) on 16 vCPUs, summing to 9.8 min.", "HSE06 single point with band energies (32 atoms, 3×3×3 k-mesh, bands at 1 k-point): 12 s on 16 vCPUs (AMD EPYC).", "HSE06 single point, 2 runs (cell with vacuum): 75 s (96 atoms, 4 k-points) and 3.0 min (128 atoms, 2 k-points) on 16 vCPUs.", "Together these used 22 vCPU-hours.", "These runs were for 3 cuts of its faces together."]}}